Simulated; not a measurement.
{"formula": "Y4NpS5", "space_group": "I4/mmm", "property": "relaxed structure and formation energy", "method": {"name": "r²SCAN", "program": "dft", "known_error": "On compounds of Pa to Cm in our tests, with or without rVV10, it missed over 50 measured formation enthalpies by 0.07 to 0.08 eV per atom and 147 volumes by 2.2% on average."}, "notes": ["A learned potential took the relaxation's first steps, and DFT finished it. No distortion of lower symmetry was looked for, except any that an order of spins or orbitals brings, so the crystal may be unstable against one.", "The values with spin–orbit coupling rest on a further run, with no atom moved and the spins started along c. All the others leave it out. With Pa to Cm we haven't tested the coupling's effect on the formation energy against measurement, and it can differ much between functionals and between programs.", "The hull is built from a list of measured and predicted phases of these elements, in the same method. Most of those were relaxed by a learned potential and then loosely by DFT, which in a few left the potential's cell as it was.", "In our tests the cohesive energies of 22 transition metals missed by 0.4 eV per atom on average, and a compound carries its elements' errors in proportion.", "In our tests the cohesive energies of Th to Cm missed by up to 1 eV per atom.", "The states at the Fermi level are averaged over about 0.1 eV.", "A label such as Y1 counts that element's sites, in the structure's order.", "The formation energy is relative to hcp Y (ferromagnetic in r²SCAN, unlike the real metal; the moments lower that metal by about 40 meV per Y atom), α-Np and orthorhombic S₈.", "Our list of phases has no other structure of this formula, so none was compared.", "A partly filled 5f shell has several states in r²SCAN, and a calculation can end in one that is up to 0.1 eV per atom above the lowest, with another gap and another ranking of the magnetic orders. In our tests, r²SCAN's volumes for metals with moments on uranium, plutonium or americium ran from 6% too small to 15% too large.", "The moments on neptunium are the spins alone, without the orbital moment, which opposes the spin and is usually as large or larger. The real moments on neptunium, and their order, may be quite different, and in many such metals they vanish.", "Neptunium has no stable isotope, so this crystal is radioactive.", "DFT can miss strong correlation in the 5f bands of neptunium, so the real states at the Fermi level may be quite different.", "r²SCAN can give a metal moments that are too large, or that the real one lacks, and can choose the wrong order."], "caution": "Some of these results are doubtful; see the notes after them.", "structure": {"cell": {"a": 3.926, "c": 27.699}, "sites": [["Y", "4e", 0, 0, 0.1997], ["Y", "4e", 0, 0, 0.4008], ["Np", "2a", 0, 0, 0], ["S", "2b", 0, 0, 0.5], ["S", "4e", 0, 0, 0.1012], ["S", "4e", 0, 0, 0.2999]], "relaxed_in": "r²SCAN", "before_relaxation": {"source": "a calculated one from the Alexandria database", "space_group": "I4/mmm", "cell": {"a": 3.914, "c": 27.726}, "sites": [["Y", "4e", 0, 0, 0.199], ["Y", "4e", 0, 0, 0.4005], ["Np", "2a", 0, 0, 0], ["S", "2b", 0, 0, 0.5], ["S", "4e", 0, 0, 0.1002], ["S", "4e", 0, 0, 0.2997]]}}, "values": {"formation_energy_eV_per_atom": -2.226, "energy_above_hull_meV_per_atom": 2, "cohesive_energy_eV_per_atom": 5.79, "band_gap_eV": 0.0, "states_at_fermi_level_per_eV_per_atom": 0.47, "unenhanced_sommerfeld_coefficient_mJ_per_K2_per_mol_of_atoms": 1.11, "density_g_per_cm3": 5.86, "volume_Å3_per_atom": 21.34, "magnetic_order": "antiferromagnetic", "kind_of_order_is_decided_in_this_method": true, "net_moment_μB_per_formula_unit": 0.0, "formation_energy_with_spin_orbit_eV_per_atom": -2.209, "band_gap_with_spin_orbit_eV": 0.0, "states_at_fermi_level_with_spin_orbit_per_eV_per_atom": 0.47, "dimensions_of_bonding": 3, "is_polar": false, "nearest_neighbours_Å": {"Y–S": 2.73, "Np–S": 2.78}, "neighbours": {"Y1": "6 S (1 at 2.73 and 5 at 2.78 Å) [YS₆ octahedron]", "Y2": "6 S (1 at 2.75, 4 at 2.78 and 1 at 2.79 Å) [YS₆ octahedron]", "Np": "6 S (4 at 2.78 and 2 at 2.80 Å) [NpS₆ octahedron]", "S1": "2 Y at 2.75 Å and 4 Np at 2.78 Å", "S2": "5 Y (1 at 2.73 and 4 at 2.78 Å) and 1 Np at 2.80 Å", "S3": "6 Y (5 at 2.78 and 1 at 2.79 Å)"}, "shortest_distances_of_other_pairs_Å": {"Y–Np": 3.91, "Y–Y": 3.93, "Np–Np": 3.93}, "lowest_mixture_of_other_formulas": [{"formula": "Y3NpS4", "space_group": "R-3m", "share_of_atoms": 0.8, "formation_energy_eV_per_atom": -2.22, "structure_is_from": "Alexandria"}, {"formula": "YS", "space_group": "Fm-3m", "share_of_atoms": 0.2, "formation_energy_eV_per_atom": -2.264, "structure_is_from": "the Materials Project"}], "energy_above_that_mixture_meV_per_atom": 2}, "notes_on_the_results": {"notes": ["Through its 6 S, Y1 shares edges with 12 Y, and corners with 5 Y (Y–S–Y 180°) and 1 Np. Through its 6 S, Y2 shares edges with 8 Y and 4 Np, and corners with 6 Y (Y–S–Y 178 to 180°). Through its 6 S, Np shares edges with 8 Y and 4 Np, and corners with 2 Y and 4 Np (Np–S–Np 180°).", "The relaxed crystal is itself among the listed phases, one from Alexandria.", "In its magnetic order, a distortion strains the crystal by up to 0.3%, which is averaged out in the structure that is given."]}, "run_times": {"relaxation_and_ground_state": ["The learned potential PET-OMat, first guess at the structure, which DFT may not use (10 atoms): 9 s on 4 vCPUs (AMD EPYC).", "r²SCAN single point, 9 runs (spin-polarised): from 29 s (10 atoms, 81 k-points, light settings) to 89 s (10 atoms, 400 k-points) on 4 vCPUs (Intel Xeon), summing to 7.8 min.", "r²SCAN single point, 7 runs (20 atoms, spin-polarised): from 20 s (100 k-points, light settings) to 4.7 min (225 k-points) on 16 vCPUs (Intel Xeon), summing to 15 min.", "r²SCAN relaxation, 6 runs (spin-polarised): from 50 s (10 atoms, 200 k-points, 6 steps) to 8.7 min (20 atoms, 225 k-points, 4 steps) on 16 vCPUs (Intel Xeon), summing to 24 min.", "r²SCAN single point with band energies (20 atoms, 225 k-points, bands at 172 k-points, spin-polarised): 6.2 min on 16 vCPUs (Intel Xeon).", "r²SCAN single point with density of states (20 atoms, 48 k-points, 384-point k-mesh for the density of states, spin-polarised): 2.7 min on 16 vCPUs (Intel Xeon).", "r²SCAN+SOC single point with density of states (20 atoms, 48 k-points, 384-point k-mesh for the density of states): 12 min on 16 vCPUs (Intel Xeon).", "Together these used 16 vCPU-hours."]}}